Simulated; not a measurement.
{"material": "amorphous SiO₂/largely crystalline HfO₂ with an oxide layer of 50% Sc and 50% Tc", "family": "dipole layers between amorphous silica and largely crystalline hafnia", "design": {"dopant": "Sc", "codopant": "Tc", "share": 50}, "added_cations_1e14_per_cm2": {"Sc": 3.63, "Tc": 3.63}, "method": "Learned potentials made this structure. NEP89 quenched the two films, and PET-MAD relaxed them, and then, with every mass set to 25 u, melted the middle of the stack at 5000 K, held it at 3200 K for 4.5 ps, cooled it to 1400 K in 9 ps and then to 100 K, and relaxed it. r²SCAN at 500 eV (PAW, Γ point, dipole correction) then relaxed it for up to 12 steps, towards 0.12 eV/Å. Atoms tagged 0 stayed where the potentials put them, and those tagged 2 moved as one body. The undoped stacks' and crystalline oxides' values were calculated beforehand in the DFT code, with the same PAW files. A threshold shift is the vacuum step of a blank, which is the same stack with a layer of HfO₂, less this stack's. In trials with Tc alone, no chain of bonds joined the silica to the hafnia in 8 of 11 cells. The shift of such a cell is that of two separate faces with the oxide between them, and not of a bonded gate stack.", "check_against_measurements": "This method missed its check: for six elements, differences between mean shifts were 0.32 V off, where 0.25 was allowed and predicting no change gives 0.44. That supports a large change's direction, and not its size. The other quantities are unchecked. Measured with Sc alone, in other stacks: −0.05 V for a whole film of its oxide, with fixed charge taken out (Adachi et al., ECS Transactions 11(4), 157, 2007). No measured shift was compared for Tc.", "limits": "There is no silicon channel, gate metal or fixed charge, and the layer was put at the interface by hand. The potentials have no explicit long-range electrostatics. PET-MAD's energies favour large dipoles more than r²SCAN's do, so it probably exaggerates differences between layers. The slab's free faces can set its gap. The melt's height is fixed by an assumed volume for each oxide, which the added thickness mostly repeats.", "note": "This is one small glass. Its step scatters from glass to glass by 0.6 to 1.2 V, depending on the layer, so only the mean of many is a prediction. A state's shares are as the DFT code divides it among the atoms, and another division would give other shares.", "zero_of_the_shifts": "The blank only adds HfO₂ to HfO₂, which should shift nothing, yet its vacuum step lies 0.26 ± 0.05 V from that of the stack with no layer, for an unknown cause. So the zero of these shifts is unsure by about that much, and those from the blank were mostly more negative than the measured ones. This layer's mean shift is negative from the blank and positive from the stack with no layer, so the calculation doesn't show which way it moves a threshold.", "threshold_shift_of_all_cells_V": {"mean": -0.241, "standard_error": 0.084, "cells": 105, "mean_from_the_stack_with_no_layer": 0.039}, "r2SCAN": {"vacuum_step_hafnia_less_silica_eV": -2.34, "slab_gap_eV": 0.662, "highest_filled_state_shares": {"O": 0.95, "Si": 0.01, "Hf": 0.02, "Sc": 0.02, "Tc": 0.0}, "lowest_empty_state_shares": {"O": 0.49, "Si": 0.0, "Hf": 0.03, "Sc": 0.0, "Tc": 0.48}, "threshold_shift_V": 1.573, "largest_force_left_eV_per_angstrom": 0.106, "dopants": {"Sc": {"effective_coordination_number": 4.37, "oxygen_bond_angstrom": 2.029, "share_of_its_oxygens_on_Si": 0.31, "share_of_its_oxygens_on_Hf": 0.38}, "Tc": {"effective_coordination_number": 3.93, "oxygen_bond_angstrom": 1.726, "share_of_its_oxygens_on_Si": 0.0, "share_of_its_oxygens_on_Hf": 0.35}}, "Si_O_Si_bridges": 45, "oxygens_on_one_Si": 6, "O_O_bonds": 0}, "structure_from_the_learned_potentials": {"cell_angstrom": [10.5, 10.5, 31.0], "elements": "O Si Si O O Si Si O O Si O O O O O O Si Si O O O O O Si O O O O O Si O O Si Si Si O O O O O Si O Si O O Si O Si O O O O O O Si Si Si O Si O Si O O O O O Si Si Si O O O O O Hf O O O O O Hf O Hf O Hf O O O O Hf O O O O O Hf O Hf Hf O Hf O O Hf Hf O O O O Hf O O Hf O O Hf Hf O Hf Hf O Hf Hf O O O Hf O O O O Hf O Hf O O Hf Hf O O O O O O O Sc O O Sc Tc O O Sc O Sc O O Tc O O O O O O O Tc O Tc O O O O", "tags": "1000100101101101111100110000111110100111001011001001100111001011001001112222122121212212112222211222212112121122122112121111112121122112221111111111111111111111111111111111", "positions_angstrom": [[1.535, 3.124, 10.901], [0.858, 0.258, 6.739], [0.683, 7.931, 6.391], [0.767, 7.976, 8.022], [6.064, 8.127, 17.912], [5.648, 7.048, 6.646], [1.409, 3.101, 6.804], [6.31, 4.394, 12.017], [6.904, 7.275, 5.594], [3.693, 0.876, 11.633], [0.134, 9.605, 12.196], [8.52, 2.298, 8.267], [6.558, 2.569, 16.844], [0.978, 9.534, 17.138], [2.857, 6.079, 8.111], [2.788, 10.175, 12.246], [2.678, 6.135, 12.228], [0.86, 0.089, 15.825], [9.138, 7.772, 11.264], [1.814, 8.763, 10.358], [10.346, 3.455, 6.546], [1.143, 9.414, 5.857], [3.379, 2.247, 12.48], [9.371, 9.361, 11.188], [4.306, 6.373, 5.99], [8.108, 4.556, 7.045], [7.948, 8.412, 7.678], [8.141, 2.042, 5.794], [7.99, 10.201, 11.504], [7.652, 2.607, 9.615], [8.776, 5.285, 11.899], [2.396, 5.949, 10.643], [5.552, 5.784, 11.559], [8.178, 8.204, 6.058], [6.557, 0.066, 10.773], [1.36, 10.481, 8.262], [1.685, 6.778, 5.864], [3.268, 1.313, 10.089], [6.322, 9.378, 9.679], [2.007, 7.57, 12.688], [8.206, 0.493, 6.347], [6.148, 6.028, 7.794], [7.905, 3.93, 12.204], [6.993, 0.261, 7.442], [0.819, 2.45, 13.318], [1.663, 9.045, 11.983], [1.627, 2.932, 8.391], [8.802, 3.104, 6.87], [9.928, 9.646, 9.691], [5.395, 8.51, 7.375], [6.852, 3.969, 9.296], [8.388, 2.877, 11.029], [4.907, 5.939, 10.064], [9.749, 0.4, 6.862], [2.838, 5.842, 6.517], [2.535, 2.727, 9.698], [8.235, 6.501, 10.976], [6.741, 6.885, 11.512], [6.639, 9.308, 8.111], [1.596, 1.596, 6.171], [1.968, 3.125, 12.461], [2.412, 4.269, 6.232], [4.289, 6.13, 12.53], [6.647, 1.403, 9.888], [9.667, 7.594, 5.868], [8.064, 9.692, 5.352], [3.458, 5.479, 9.509], [0.899, 9.18, 9.112], [7.376, 5.182, 8.362], [8.272, 6.084, 9.388], [2.985, 9.578, 19.648], [3.661, 3.869, 9.479], [4.615, 6.577, 23.836], [4.285, 8.326, 25.647], [3.136, 10.076, 25.221], [7.094, 4.827, 25.601], [8.731, 6.608, 20.018], [9.538, 8.329, 25.644], [7.136, 10.08, 23.641], [3.71, 3.166, 19.993], [0.473, 1.327, 24.115], [0.715, 8.34, 21.994], [5.729, 4.826, 24.122], [1.43, 4.272, 19.887], [3.139, 3.076, 25.219], [1.842, 4.832, 25.597], [5.729, 10.007, 20.115], [7.142, 6.571, 23.639], [6.144, 1.326, 21.994], [7.156, 10.01, 21.553], [4.612, 3.077, 23.828], [4.611, 10.079, 23.836], [9.864, 6.58, 23.831], [1.84, 1.327, 25.587], [9.537, 4.832, 25.648], [2.01, 10.101, 21.462], [5.997, 4.814, 21.978], [8.392, 6.577, 25.224], [5.728, 1.329, 24.126], [9.535, 1.322, 25.643], [8.391, 3.078, 25.229], [3.322, 1.175, 21.428], [1.887, 3.081, 23.635], [2.179, 3.083, 21.384], [4.831, 4.82, 20.298], [7.143, 3.077, 23.643], [3.395, 6.438, 19.74], [9.863, 3.081, 23.839], [0.807, 1.388, 21.96], [2.156, 6.485, 21.561], [9.857, 10.077, 23.826], [7.096, 8.326, 25.593], [9.985, 4.969, 20.322], [1.887, 10.074, 23.634], [1.892, 6.576, 23.634], [7.558, 2.961, 21.551], [9.887, 8.263, 20.423], [4.282, 1.331, 25.647], [2.94, 10.388, 17.688], [3.139, 6.576, 25.222], [3.334, 4.843, 21.812], [7.322, 6.552, 21.546], [4.873, 1.492, 20.076], [8.574, 0.958, 21.141], [0.676, 4.933, 22.05], [9.33, 3.022, 20.275], [0.478, 4.831, 24.12], [10.16, 5.01, 18.277], [1.844, 8.329, 25.591], [2.98, 3.31, 14.853], [2.891, 6.117, 15.007], [8.391, 10.076, 25.223], [7.093, 1.331, 25.602], [4.588, 8.26, 20.276], [5.923, 8.304, 21.992], [4.284, 4.822, 25.642], [0.477, 8.33, 24.116], [5.725, 8.328, 24.123], [8.451, 4.8, 21.724], [0.282, 10.09, 20.14], [8.458, 8.405, 21.798], [1.141, 1.904, 19.504], [4.411, 1.083, 18.252], [8.646, 7.66, 16.842], [6.275, 3.069, 20.052], [9.735, 5.822, 16.652], [0.393, 4.372, 15.395], [3.259, 8.253, 21.76], [1.737, 5.722, 18.499], [2.202, 4.618, 15.509], [5.321, 4.518, 15.37], [3.585, 8.855, 16.724], [9.864, 2.579, 14.524], [8.264, 3.296, 13.623], [2.055, 8.121, 15.792], [2.648, 4.405, 17.168], [5.427, 4.798, 18.14], [10.043, 1.331, 19.837], [8.324, 9.244, 19.232], [1.062, 6.642, 16.791], [0.772, 6.798, 20.01], [5.9, 6.631, 20.13], [7.837, 4.996, 16.458], [10.014, 0.927, 15.532], [7.402, 10.156, 16.718], [6.276, 4.216, 16.72], [1.282, 9.517, 14.666], [7.6, 8.794, 17.658], [2.077, 1.083, 16.304], [5.239, 0.312, 11.7], [9.328, 1.117, 18.362], [2.072, 4.747, 12.91]]}, "structure_after_r2SCAN": {"cell_angstrom": [10.5, 10.5, 31.0], "elements": "O Si Si O O Si Si O O Si O O O O O O Si Si O O O O O Si O O O O O Si O O Si Si Si O O O O O Si O Si O O Si O Si O O O O O O Si Si Si O Si O Si O O O O O Si Si Si O O O O O Hf O O O O O Hf O Hf O Hf O O O O Hf O O O O O Hf O Hf Hf O Hf O O Hf Hf O O O O Hf O O Hf O O Hf Hf O Hf Hf O Hf Hf O O O Hf O O O O Hf O Hf O O Hf Hf O O O O O O O Sc O O Sc Tc O O Sc O Sc O O Tc O O O O O O O Tc O Tc O O O O", "tags": "1000100101101101111100110000111110100111001011001001100111001011001001112222122121212212112222211222212112121122122112121111112121122112221111111111111111111111111111111111", "positions_angstrom": [[1.525, 3.14, 10.972], [0.858, 0.258, 6.739], [0.683, 7.931, 6.391], [0.767, 7.976, 8.022], [6.092, 8.499, 18.449], [5.648, 7.048, 6.646], [1.409, 3.101, 6.804], [6.342, 4.44, 12.039], [6.904, 7.275, 5.594], [3.696, 0.918, 11.671], [0.171, 9.594, 12.227], [8.52, 2.298, 8.267], [6.33, 2.781, 17.289], [0.947, 9.859, 17.576], [2.857, 6.079, 8.111], [2.788, 10.208, 12.277], [2.744, 6.199, 12.23], [0.889, 0.402, 16.233], [9.19, 7.774, 11.267], [1.846, 8.786, 10.343], [10.346, 3.455, 6.546], [1.143, 9.414, 5.857], [3.384, 2.274, 12.558], [9.396, 9.365, 11.214], [4.306, 6.373, 5.99], [8.108, 4.556, 7.045], [7.948, 8.412, 7.678], [8.141, 2.042, 5.794], [7.998, 10.179, 11.53], [7.672, 2.622, 9.627], [8.808, 5.314, 11.895], [2.438, 6.027, 10.65], [5.591, 5.826, 11.556], [8.178, 8.204, 6.058], [6.569, 0.066, 10.786], [1.36, 10.481, 8.262], [1.685, 6.778, 5.864], [3.241, 1.35, 10.142], [6.333, 9.387, 9.686], [2.053, 7.621, 12.693], [8.206, 0.493, 6.347], [6.148, 6.028, 7.794], [7.936, 3.97, 12.217], [6.993, 0.261, 7.442], [0.881, 2.656, 13.498], [1.7, 9.06, 11.952], [1.627, 2.932, 8.391], [8.802, 3.104, 6.87], [9.949, 9.664, 9.723], [5.395, 8.51, 7.375], [6.852, 3.969, 9.296], [8.395, 2.901, 11.054], [4.932, 5.94, 10.068], [9.749, 0.4, 6.862], [2.838, 5.842, 6.517], [2.498, 2.755, 9.73], [8.269, 6.518, 10.957], [6.781, 6.922, 11.493], [6.639, 9.308, 8.111], [1.596, 1.596, 6.171], [2.01, 3.212, 12.523], [2.412, 4.269, 6.232], [4.353, 6.226, 12.542], [6.688, 1.404, 9.916], [9.667, 7.594, 5.868], [8.064, 9.692, 5.352], [3.47, 5.508, 9.515], [0.899, 9.18, 9.112], [7.376, 5.182, 8.362], [8.283, 6.086, 9.38], [2.988, 9.828, 20.124], [3.627, 3.896, 9.534], [4.706, 6.887, 24.321], [4.376, 8.636, 26.132], [3.227, 10.386, 25.706], [7.184, 5.137, 26.086], [8.802, 6.902, 20.513], [9.629, 8.639, 26.129], [7.227, 10.39, 24.126], [3.792, 3.472, 20.484], [0.563, 1.637, 24.6], [0.789, 8.622, 22.46], [5.82, 5.136, 24.608], [1.489, 4.521, 20.358], [3.23, 3.386, 25.704], [1.932, 5.142, 26.082], [5.784, 10.302, 20.613], [7.233, 6.881, 24.124], [6.2, 1.644, 22.484], [7.203, 10.325, 22.058], [4.703, 3.387, 24.313], [4.702, 10.389, 24.322], [9.954, 6.89, 24.316], [1.931, 1.637, 26.072], [9.628, 5.142, 26.133], [2.086, 10.394, 21.932], [6.072, 5.112, 22.456], [8.483, 6.887, 25.709], [5.818, 1.639, 24.611], [9.626, 1.632, 26.128], [8.481, 3.388, 25.714], [3.382, 1.462, 21.878], [1.978, 3.391, 24.12], [2.274, 3.391, 21.879], [4.898, 5.125, 20.778], [7.233, 3.387, 24.128], [3.453, 6.725, 20.219], [9.954, 3.391, 24.324], [0.877, 1.723, 22.402], [2.232, 6.803, 22.038], [9.947, 10.387, 24.311], [7.187, 8.636, 26.078], [10.058, 5.272, 20.809], [1.978, 10.384, 24.119], [1.982, 6.886, 24.12], [7.622, 3.241, 22.027], [9.958, 8.55, 20.886], [4.372, 1.641, 26.132], [2.937, 10.635, 18.122], [3.23, 6.886, 25.707], [3.406, 5.158, 22.294], [7.39, 6.85, 22.028], [4.935, 1.79, 20.523], [8.614, 1.236, 21.598], [0.76, 5.255, 22.524], [9.448, 3.295, 20.791], [0.568, 5.141, 24.605], [10.216, 5.249, 18.762], [1.934, 8.639, 26.076], [2.941, 3.601, 15.131], [2.702, 6.344, 15.25], [8.481, 10.386, 25.708], [7.184, 1.641, 26.087], [4.656, 8.56, 20.746], [5.999, 8.6, 22.477], [4.374, 5.132, 26.127], [0.567, 8.64, 24.601], [5.816, 8.638, 24.608], [8.517, 5.087, 22.194], [0.327, 10.399, 20.648], [8.526, 8.732, 22.237], [1.223, 2.188, 19.882], [4.407, 1.317, 18.751], [8.594, 7.757, 17.308], [6.37, 3.359, 20.513], [9.748, 5.961, 17.092], [0.371, 4.562, 15.752], [3.347, 8.563, 22.252], [1.785, 5.97, 18.93], [2.172, 4.844, 15.896], [5.294, 4.862, 15.852], [3.541, 9.077, 17.175], [9.899, 2.792, 14.66], [8.307, 3.394, 13.666], [2.002, 8.383, 16.213], [2.7, 4.684, 17.543], [5.471, 5.106, 18.619], [10.152, 1.646, 20.312], [8.454, 9.49, 19.592], [1.043, 6.858, 17.24], [0.845, 7.072, 20.465], [5.972, 6.936, 20.614], [7.862, 5.058, 16.93], [10.088, 1.287, 15.892], [7.554, 10.32, 17.065], [6.23, 4.446, 17.182], [1.279, 9.792, 15.098], [7.664, 9.009, 18.078], [2.148, 1.343, 16.721], [5.242, 0.342, 11.708], [9.381, 1.401, 18.87], [2.191, 4.819, 12.92]]}, "run_times": ["melt and quench of 2 cells with the learned potential PET-MAD, 64 runs (172 atoms): 2,296 to 7,483 s each on 4 vCPUs (AMD EPYC, Intel Xeon).", "r²SCAN relaxation, 128 runs (172 atoms): 174 to 1,281 s each on 16 vCPUs (AMD EPYC, Intel Xeon).", "HSE06 single point, 4 runs (172 atoms): 741 to 2,002 s each on 16 vCPUs (AMD EPYC, Intel Xeon)."]}